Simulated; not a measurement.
{"formula": "LiIn", "space_group": "Fd-3m", "property": "relaxed structure and ground state", "method": {"name": "HSEsol", "program": "dft", "in_general": "The crystal is relaxed with density functional theory in a plane-wave PAW code, using HSEsol, a hybrid of PBEsol with a quarter of exact exchange at short range, with spin. DFT starts from a learned potential's guess (PET-MAD or PET-OMat) where that lies near the starting structure, and from the starting structure too where the guess goes far. A few collinear magnetic orders are tried wherever a moment survives, and the relaxation keeps the starting symmetry unless such an order lowers it. All this is at 0 K, for perfectly ordered crystals, without zero-point energy, spin–orbit coupling, a Hubbard U or long-range dispersion forces. Here r²SCAN relaxes each crystal first and searches its magnetic orders. HSEsol then relaxes it again on a coarser k-mesh, and its energy is corrected to the usual mesh by the change that r²SCAN shows between the two. In HSE06, where we tested it, that leaves an error of about 2 meV per atom in an insulator, and up to 20 in a metal. Where both functionals give a crystal no moments and a gap of over 0.15 eV, and r²SCAN shows that the coarser mesh displaces its structure, that is corrected in the same way.", "caveats": ["HSEsol keeps HSE06's screening length, which HSE06's authors chose partly by its agreement with 13 solids' measured band gaps."]}, "notes": ["HSEsol began from r²SCAN's result, and ran on a coarser k-mesh. Its energy is corrected to the usual mesh by the change that r²SCAN shows between the two, which in a metal leaves it uncertain by 5 to 20 meV per atom."], "structure": {"origin_choice": 2, "cell": {"a": 6.747}, "sites": [["Li", "8a", 0.125, 0.125, 0.125], ["In", "8b", 0.375, 0.375, 0.375]], "relaxed_in": "HSEsol", "starting_structure": "a measured one from the Crystallography Open Database", "before_relaxation": {"space_group": "Fd-3m", "origin_choice": 2, "cell": {"a": 6.786}, "sites": [["Li", "8a", 0.125, 0.125, 0.125], ["In", "8b", 0.375, 0.375, 0.375]]}}, "values": {"volume_Å3_per_atom": 19.19, "density_g_per_cm3": 5.27, "formation_energy_eV_per_atom": -0.354, "band_gap_eV": 0.0, "magnetic_order": "none"}, "measured": ["Measured at an unlisted temperature: a = 6.786 Å (Zeitschrift für Physikalische Chemie, Abteilung B: Chemie der Elementarprozesse, Aufbau der Materie 20, 245, 1933; COD 1539527). Cells that old were often given in kX units, and so may be 0.2% too short. The relaxed volume is 1.7% smaller."], "notes_on_the_results": {"notes": ["Relaxed LiIn: space group Fd-3m, 4 atoms in the primitive cell, 19.19 Å³ per atom, 5.27 g/cm³", "Neighbours: Li has 4 Li at 2.92 Å and 10 In (4 at 2.92 and 6 at 3.37 Å). In has 4 In at 2.92 Å and 10 Li (4 at 2.92 and 6 at 3.37 Å).", "Formation energy: −0.354 eV per atom, from bcc Li (space group Im-3m) and tetragonal In (space group I4/mmm).", "Magnetism: no moments.", "r²SCAN had relaxed the crystal to 19.88 Å³ per atom.", "Band gap (HSEsol): none, so it is a metal."]}, "run_times": {"this_calculation": ["r²SCAN single point, 5 runs (4 atoms): from 2 s (7×7×7 k-mesh) to 5 s (14×14×14 k-mesh) on 4 vCPUs, summing to 18 s.", "r²SCAN relaxation, 2 runs (4 atoms, 4 steps): 7 s (8×8×8 k-mesh) and 20 s (14×14×14 k-mesh) on 4 vCPUs (Intel Xeon).", "HSEsol relaxation (4 atoms, 7×7×7 k-mesh, 4 steps): 45 s on 16 vCPUs (AMD EPYC).", "Together these used 15 vCPU-minutes."]}}